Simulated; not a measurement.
{"formula": "Ti2V2O7", "space_group": "C2/m", "property": "altermagnetism and spin splitting", "method": {"name": "r²SCAN+U (U = 1.4 eV on Ti and 1 eV on V)", "program": "dft", "known_error": "Its classing of a given order agreed with a second analysis for all 137 antiferromagnets in our tests, so it is as sure as the calculated order and structure."}, "notes": ["In the calculated order, spins are opposed in all of the V–V pairs at 3.19 Å and in none at 3.28 Å. The real crystal's pattern can be another.", "The remaining notes are on the crystal's structure and ground state.", "In our tests on oxides, the gap in r²SCAN with a U missed measured ones by 0.5 eV on average, and was about as often too wide as too narrow.", "r²SCAN+U can choose the wrong magnetic order, or give one to a crystal that really has none."], "structure": {"cell": {"a": 6.231, "b": 8.45, "c": 5.125, "beta": 98.86}, "sites": [["Ti", "4i", 0.2597, 0, 0.3989], ["V", "4g", 0, 0.3115, 0], ["O", "2c", 0, 0, 0.5], ["O", "4i", 0.4307, 0, 0.7421], ["O", "8j", 0.2333, 0.1845, 0.2061]], "relaxed_in": "r²SCAN+U (U = 1.4 eV on Ti and 1 eV on V)", "starting_structure": "a calculated one from the Alexandria database"}, "values": {"is_altermagnet": false, "largest_spin_moment_within_a_sphere_μB": 1.53}, "ground_state": {"method": "r²SCAN+U", "program": "dft", "energy_above_hull_meV_per_atom": 89, "magnetic_order": "antiferromagnetic"}, "notes_on_the_results": {"notes": ["It isn't an altermagnet, since a translation takes one spin's atoms to the other's, which makes the two spins' bands the same at every k-point. None of the orders that were searched is one."]}}